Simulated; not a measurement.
{"formula": "Sc4Zn2InGa", "space_group": "R-3m", "property": "optical response and colour of a metal", "method": {"name": "r²SCAN", "program": "dft", "known_error": "In our tests on 21 metals, its reflectance near 633 nm missed the measured one by 4 percentage points in the median, but by 19 to 28 in copper, TiN and AuAl₂, and in an earlier test by 38 in VN."}, "notes": ["The spectrum is that of independent particles, without local fields or spin–orbit coupling. The free electrons' damping isn't calculated, but taken as 0.1 eV. The transitions between bands are smeared by 0.1 eV, and their lifetimes, which would smooth peaks and dips, are left out.", "A reflectance is a flat surface's at normal incidence, and the colour is that of its mirror reflection in daylight. They and ε are means over polarisations. The film is free-standing and has that mean ε, and the sunlight is AM1.5G. The sphere is far smaller than the wavelength, and a value for a range is a mean over photon energy.", "The lowest plasmon is taken as the first energy at which ε₁ rises through zero with an ε₂ under 2, or under 5 if that zero is sharp. The strongest peak of energy loss can lie far higher. Over 8 eV ε₁ often grazes zero, so the plasmon can be many eV wide, and another zero could have counted. Its energy hasn't been tested against measurement."], "structure": {"cell": {"a": 4.792, "c": 23.459}, "sites": [["Sc", "6c", 0, 0, 0.1293], ["Sc", "6c", 0, 0, 0.3796], ["Zn", "6c", 0, 0, 0.2529], ["In", "3a", 0, 0, 0], ["Ga", "3b", 0, 0, 0.5]], "relaxed_in": "r²SCAN", "starting_structure": "a calculated one from the Alexandria database"}, "values": {"unscreened_plasma_energy_of_free_electrons_eV": 2.9, "least_unscreened_plasma_energy_over_polarisations_eV": 2.66, "polarisation_of_plasmon_and_onset": "across c", "lowest_plasmon_eV": 13.34, "interband_onset_eV": null, "reflectance_percent": {"450 nm": 50, "550 nm": 53, "633 nm": 56, "650 nm": 56}, "permittivity_at_633_nm": {"ε1": 0.14, "ε2": 23}, "interband_ε2": {"0.5 eV": 26, "0.75 eV": 13, "1 eV": 13, "1.25 eV": 31, "1.5 eV": 27, "2 eV": 22, "3 eV": 13, "5 eV": 7.8}, "colour_CIELAB": {"L*": 78, "a*": 1, "b*": 3, "C*": 3}, "sunlight_absorbed_by_an_opaque_piece_percent": 47, "daylight_through_a_10_nm_film_percent": 23, "width_of_hyperbolic_range_eV": 0.0, "absorption_of_a_small_sphere_in_water_um2_per_um3": {"400 to 700 nm": 15, "700 to 1350 nm": 3.8}, "mean_interband_ε2_from_800_to_2500_nm": 21}, "ground_state": {"method": "r²SCAN", "program": "dft", "energy_above_hull_meV_per_atom": 12, "magnetic_order": "none"}, "notes_on_the_results": {"notes": ["The free electrons' plasma energy is 2.90 eV (3.0 across c and 2.7 along c). The plasmon is given for light polarised across c, where the crystal conducts best. That polarisation's ε₁ first rises through zero at 0.72 eV, but with an ε₂ of 15 that is too damped to count as a plasmon. The lowest zero that is sharp, or has little loss, is the plasmon at 13.34 eV.", "Up to 8 eV, the mean ε₂ of the transitions between bands has local peaks of 30 at 1.4 eV, 13 at 5.6 eV and 4.0 at 7.7 eV. For light polarised across c, the ε₂ of the transitions between bands is already over 1 at 0.3 eV, the lowest energy that is looked at, so no onset is given. A clear window, in which it stays under 1 just above the plasmon, is looked for only where the plasmon lies under 5 eV.", "At 633 nm, by axis, ε is −0.12 + 23i across c and 0.65 + 23i along c.", "Between 0.5 and 5 eV, a small sphere of it in water absorbs with its most prominent peak at 4.76 eV, where its cross-section for each volume is 58 μm² per μm³ and ε is −0.69 + 7.7i for the polarisation that absorbs most. The sphere's plasmon needs ε₁ near −3.5 and a small ε₂.", "From 3.96 eV to 4.34 eV, ε₁ is negative for one polarisation and positive for another, and that is the widest of several such stretches. But to count as hyperbolic it has to be larger in size than ε₂ in both, and no such range is 0.05 eV wide. Within that stretch it comes nearest at 4.03 eV, where ε is −1.0 + 8.5i across c and 0.85 + 7.6i along c."]}, "run_times": {"this_property": ["r²SCAN single point with independent-particle optics (8 atoms, 500 k-points, 115 bands, k·p interpolation between the k-points): 68 s on 4 vCPUs (AMD EPYC)."]}}